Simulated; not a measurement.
{"formula": "VWNiIr", "space_group": "Pmmm", "property": "Mössbauer parameters", "of": {"nucleus": "193Ir"}, "method": {"name": "r²SCAN", "program": "dft", "known_error": "These runs use's own PAW data, which differ from the ground state's."}, "notes": ["Spin–orbit coupling is left out, which can move the gradients at and beside W and Ir. In our tests it moved some heavy elements' by next to nothing, and Bi's in Bi₂Se₃ by over half."], "structure": {"cell": {"a": 3.676, "b": 3.77, "c": 3.839}, "sites": [["V", "1a", 0, 0, 0], ["W", "1f", 0.5, 0.5, 0], ["Ni", "1g", 0, 0.5, 0.5], ["Ir", "1d", 0.5, 0, 0.5]], "relaxed_in": "r²SCAN", "starting_structure": "a calculated one from the Alexandria database"}, "values": {"sites": {"Ir": {"isomer_shift_mm_per_s": 1.56, "quadrupole_splitting_mm_per_s": -1.92, "Vzz_1e21_V_per_m2": -11.8, "asymmetry": 0.58, "Vzz_axis": "along c"}}}, "ground_state": {"method": "r²SCAN", "program": "dft", "energy_above_hull_meV_per_atom": 57, "magnetic_order": "none"}, "notes_on_the_results": {"notes": ["The parameters are for atoms at rest. Velocities are for the γ ray of 73 keV. The splitting has the sign of eQVzz, for the ground level's tabulated quadrupole moment Q of +751 mb (Stone, IAEA, INDC(NDS)-0833, 2021).", "By Löwdin's projections in the DFT code, Ir's d orbitals hold 7.92 electrons, and dxy + dx²−y² − (dxz + dyz)/2 − dz² is +0.05, with z along the axis of Vzz. These counts move charge from anions to cations, so they compare only between sites with like neighbours, and to about 0.03 electron. A positive imbalance makes Vzz more positive, but uneven p orbitals, which aren't counted, often outweigh it.", "The isomer shift is against Ir metal, from the density at the nucleus by a straight line that is fitted to the measured shifts of 7 sites. So few sites make the known error itself unsure, and five of them are complex ions, which we calculated in salts of our own choice."]}, "run_times": {"this_property": ["r²SCAN single point with electric field gradients (4 atoms, 18,480 k-points): 1.9 min on 4 vCPUs (Intel Xeon).", "r²SCAN single point with electric field gradients on a coarser k-mesh as a check (4 atoms, 7,200 k-points): 39 s on 4 vCPUs (Intel Xeon).", "r²SCAN single point (4 atoms, 4,004 k-points): 39 s on 4 vCPUs (AMD EPYC).", "Together these used 13 vCPU-minutes."]}}